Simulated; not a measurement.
{"formula": "Pd5In", "space_group": "C2/m", "property": "Bader charges", "method": {"name": "r²SCAN, with Bader's analysis of the density", "program": "our DFT code", "known_error": "In our tests on over 100 crystals, our DFT code's and VASP's mean charges of an element differed by 0.01 e in the median, and by about 0.3 e at most, in perchlorates, where our DFT code's match a calculation with all the electrons."}, "notes": ["Sites are numbered by element in the order of the structure's list, and are given only where an element's atoms differ by 0.05 e or more.", "A Bader charge is not an oxidation state: in a salt it's usually smaller, and in an alloy it also counts how the atoms share the space.", "Our own script averages the atoms' charges, and gives any maximum of the density on a bond between two like atoms of a non-metal or metalloid to those atoms.", "Electrons between the atoms, as in an electride, count as an atom's unless the density has a maximum there."], "values": {"mean_charges_e": {"Pd": -0.17, "In": 0.87}, "charges_of_unlike_sites_e": {"Pd1": -0.15, "Pd2": -0.15, "Pd3": -0.21}, "mean_basin_volumes_Å3": {"Pd": 15.9, "In": 14.3}}, "structure": {"cell": {"a": 8.862, "b": 3.974, "c": 5.614, "beta": 108.82}, "sites": [["Pd", "2a", 0, 0, 0], ["Pd", "4i", 0.3316, 0, 0.1657], ["Pd", "4i", 0.3345, 0, 0.6701], ["In", "2c", 0, 0, 0.5]], "relaxed_in": "r²SCAN", "starting_structure": "a calculated one from the Alexandria database"}, "ground_state": {"method": "r²SCAN", "program": "our DFT code", "energy_above_hull_meV_per_atom": 4, "magnetic_order": "none"}, "run_times": {"this_property": ["Our DFT code, r²SCAN single point with Bader charges (6 atoms, 972 k-points): 31 s on 4 vCPUs (AMD EPYC)."]}}